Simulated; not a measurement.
{"formula": "Li2CePaSe4", "space_group": "P2/m", "property": "electric field gradients and quadrupole couplings", "method": {"name": "r²SCAN", "program": "dft", "known_error": "In our tests on 74 crystals, none a known magnet or with a U, 83 quadrupole couplings lay typically 10% from the measured ones, but small ones can be far off, and in four salts with nearly degenerate d orbitals Fe's Mössbauer splittings were mostly 1.6 to 3 times too large."}, "notes": ["The gradients are for atoms at rest. Vzz is the tensor's principal value of largest size. A coupling is the size of eQVzz/h, for the isotope's tabulated quadrupole moment Q (Stone, IAEA, INDC(NDS)-0833, 2021). A site's number counts its element's sites in the structure's order.", "Spin–orbit coupling is left out, which can move the gradients at and beside Ce and Pa. In our tests it moved some heavy elements' by next to nothing, and Bi's in Bi₂Se₃ by over half.", "The gradients are those of the magnetic state, whose order, uneven filling of the orbitals or slight distortion can give a site a gradient or an asymmetry that the structure's symmetry forbids. Where it makes a site's atoms differ, the largest is given. An NQR line leaves out the hyperfine field of that order, which would split it.", "The remaining notes are on the crystal's structure and ground state.", "Few compounds of Pa have been made, so a missing competing phase is likelier than usual.", "r²SCAN leaves the 4f electron of trivalent Ce at the Fermi level, which can make an insulator a metal. A partly filled 4f shell has several states in r²SCAN, and a calculation can end in one that is up to 0.1 eV per atom above the lowest.", "A partly filled 5f shell has several states in r²SCAN, and a calculation can end in one that is up to 0.1 eV per atom above the lowest, with another gap and another ranking of the magnetic orders.", "r²SCAN puts the filled 5f levels of protactinium too high and the empty ones too low, which can close a gap, and then makes its magnetic order unreliable.", "r²SCAN can give a metal moments that are too large, or that the real one lacks, and can choose the wrong order."], "caution": "Some of these results are doubtful; see the notes after them.", "structure": {"cell": {"a": 6.994, "b": 4.123, "c": 7.26, "beta": 109.93}, "sites": [["Li", "1a", 0, 0, 0], ["Li", "1f", 0, 0.5, 0.5], ["Ce", "1e", 0.5, 0.5, 0], ["Pa", "1g", 0.5, 0, 0.5], ["Se", "2m", 0.2397, 0, 0.7367], ["Se", "2n", 0.2396, 0.5, 0.25]], "relaxed_in": "r²SCAN", "starting_structure": "a calculated one from the Alexandria database"}, "values": {"sites": {"Li1": {"Vzz_1e21_V_per_m2": 0.02}, "Li2": {"Vzz_1e21_V_per_m2": 0.01}, "Ce": {"Vzz_1e21_V_per_m2": null}, "Pa": {"Vzz_1e21_V_per_m2": null}, "Se1": {"Vzz_1e21_V_per_m2": -0.67, "asymmetry": 0.55}, "Se2": {"Vzz_1e21_V_per_m2": 0.71, "asymmetry": 0.99}}}, "ground_state": {"method": "r²SCAN", "program": "dft", "energy_above_hull_meV_per_atom": 40, "magnetic_order": "ferromagnetic", "kind_of_order_is_decided_in_this_method": false}, "notes_on_the_results": {"notes": ["In 10²¹ V/m², Vzz comes out as −2.98 (asymmetry 0.03) at Ce and +7.39 (asymmetry 0.99) at Pa. That isn't given as a value, since the f shell may be partly filled, and this calculation can't be relied on for which of its orbitals are filled.", "At Se1 and Se2, a coarser mesh of k-points may change the gradient by up to a quarter, or by 0.04 × 10²¹ V/m² where it is small.", "At Li1 the asymmetry comes out as 0.20, with Vzz at 74° to its shortest bond (to Se), and 7Li's coupling and highest NQR line as 0.019 and 0.009 MHz. Only Vzz is given as a value, and it shows only that the gradient is near zero, since in a metal so small a one may be mostly the k-mesh's noise.", "At Li2 the asymmetry comes out as 0.63, with Vzz at 75° to its shortest bond (to Se), and 7Li's coupling and highest NQR line as 0.013 and 0.007 MHz. Only Vzz is given as a value, and it shows only that the gradient is near zero, since in a metal so small a one may be mostly the k-mesh's noise.", "Where the asymmetry is near 1, Vzz's sign and axis say little.", "The remaining notes are on the crystal's structure and ground state.", "The ground state's moments on protactinium are the spins alone, without the orbital moments that spin–orbit coupling brings. The real moments on protactinium, and their order, may be quite different, or they may vanish.", "The magnetic order is undecided, since the lowest states are too close to rank with confidence.", "Spin–orbit coupling takes the ground state's density of states at the Fermi level from 0.26 to 0.44 per eV per atom."]}, "run_times": {"this_property": ["r²SCAN single point with electric field gradients, 2 runs (8 atoms, spin-polarised): 3.9 min (1,920 k-points) and 4.6 min (960 k-points) on 16 vCPUs."]}}